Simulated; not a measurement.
{"formula": "ScAl3", "space_group": "Pm-3m", "property": "dilute substitutional solute", "of": {"solute": "Pd"}, "method": {"name": "r²SCAN supercell, relaxed in a fixed cell and corrected for its strain", "program": "dft", "known_error": "In pure non-magnetic metals, plain r²SCAN missed 22 measured heats of solution by 0.13 eV on average and up to 0.5, 32 changes of volume by 0.6 Å³ and up to 3.8, with transition metals' the worst, and 18 bindings with a vacancy by 0.07 eV and up to 0.2, and all three heats at saturation were 0.3 to 0.7 eV too high; no compound was checked."}, "notes": ["One atom of Pd took the place of one of Al or Sc in a supercell of 48 atoms that repeats every 10.0 Å, and the atoms were relaxed in the fixed cell. Each of two unlike sites was calculated.", "No site between the atoms was calculated. Each relaxation kept its starting symmetry, so a lower form with less would have been missed. Zero-point motion and the entropy of vibrations are left out."], "caution": "The crystal's structure or ground state is in some doubt; see the notes after the results.", "structure": {"cell": {"a": 4.086}, "sites": [["Sc", "1a", 0, 0, 0], ["Al", "3c", 0, 0.5, 0.5]], "relaxed_in": "r²SCAN", "starting_structure": "a calculated one from the Materials Project"}, "values": {"replaces": "Al", "heat_of_solution_from_its_element_eV": -1.55, "chemical_potential_of_the_replaced_atom_for_that_heat_from_its_element_eV": -0.33, "heat_of_solution_at_saturation_eV": 0.08, "change_of_volume_Å3_per_solute_atom": -1.3, "strongest_binding_with_a_neighbouring_vacancy_that_is_not_rare_at_that_chemical_potential_eV": -0.29, "that_vacancy_is_of": "Al"}, "ground_state": {"method": "r²SCAN", "program": "dft", "energy_above_hull_meV_per_atom": 0, "magnetic_order": "none"}, "notes_on_the_results": {"notes": ["Its heat of solution on Al is −1.55 eV, counted from fcc Pd (space group Fm-3m, ferromagnetic in r²SCAN, unlike the real metal; the moments lower it by about 10 meV per atom), so dissolving it gives off heat. That is for the growth of the host that favours the solute most, with a chemical potential, counted from the element at 0 K, of −0.33 eV for Al, in equilibrium with solid ScAl₂ from the Materials Project. It would be −0.56 eV on Sc, in the growth that favours each. So those differences aren't site preferences. In a growth in which the host is poorest in Al, the Pd prefers the site of Al to that of Sc by 1.99 eV. In a growth in which the host is poorest in Sc, the Pd prefers the site of Al to that of Sc by 0.66 eV. At saturation the heat on Al is 0.08 eV, with chemical potentials, counted from the elements at 0 K, of −1.63 eV for Pd and −0.33 eV for Al, in equilibrium with solid ScAl₂ from the Materials Project and solid Sc₄Pd₉Al₂₄ (structure by analogy). That heat depends on how stable solid Sc₄Pd₉Al₂₄ really is, for which only a predicted structure was used. The higher that is, the less dissolves.", "Relaxing moves the nearest atoms: 4 Sc by 0.07 Å outwards on average; 8 Al by 0.09 Å inwards on average. By the cell's stress and the host's bulk modulus, each atom of Pd would shrink the crystal by 1.3 Å³, or 7% of a mean atom's volume. The Pd has next to no moment.", "Its binding energy with a vacancy of Al at 2.89 Å is −0.29 eV, so they repel. There the Pd, which is on Al, moves 0.11 Å away from the empty site. With other neighbours it is 0.06 eV for Sc at 2.89 Å. Each is counted from the solute and the vacancy in cells of their own, with every cell corrected for its strain. A lone vacancy takes 1.19 eV on Al and 1.53 eV on Sc, in the growth for which the heat of solution is given. A kind that takes over 0.3 eV more than the cheapest is rare, and its binding doesn't count.", "The remaining notes are on the crystal's structure and ground state.", "Learned potentials relaxed some other structures of this formula and put them higher, and DFT didn't calculate them, so one may still be lower."]}, "run_times": {"this_property": ["Choice of a supercell: 2 s on 16 vCPUs (Intel Xeon).", "r²SCAN single point, 3 runs (4 atoms, 2,304 k-points): 13 to 18 s each on 4 vCPUs (AMD EPYC), summing to 48 s.", "r²SCAN single point, 14 runs: from 25 s (48 atoms, 3×3×3 k-mesh, spin-polarised) to 2.5 min (47 atoms, 192 k-points) on 16 vCPUs (AMD EPYC), summing to 15 min.", "r²SCAN relaxation in a fixed cell, 12 runs (3×3×3 k-mesh): from 13 s (48 atoms, 3 steps) to 39 s (47 atoms, 5 steps) on 16 vCPUs (AMD EPYC), summing to 4.7 min.", "Together these used 5.3 vCPU-hours.", "Its runs, timed or not, include those on the perfect crystal, but not any shared ones behind its elements' energies and its competing phases."]}}